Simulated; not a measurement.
{"formula": "Co2TeSeBr2", "space_group": "Pmm2", "property": "altermagnetism and spin splitting", "method": {"name": "r²SCAN+rVV10", "program": "dft", "known_error": "Its classing of a given order agreed with a second analysis for all 137 antiferromagnets in our tests, so it is as sure as the calculated order and structure."}, "notes": ["The values leave out spin–orbit coupling.", "The remaining notes are on the crystal's structure and ground state.", "Without a U, r²SCAN+rVV10 can turn an insulating oxide or halide with moments into a metal.", "r²SCAN+rVV10 can give a metal moments that are too large, or that the real one lacks, and can choose the wrong order."], "structure": {"cell": {"a": 3.538, "b": 4.961, "c": 7.537}, "sites": [["Co", "1a", 0, 0, 0], ["Co", "1d", 0.5, 0.5, 0.2893], ["Te", "1b", 0, 0.5, 0.0629], ["Se", "1c", 0.5, 0, 0.2129], ["Br", "1b", 0, 0.5, 0.5076], ["Br", "1c", 0.5, 0, 0.7836]], "relaxed_in": "r²SCAN+rVV10", "starting_structure": "a calculated one, made by putting other elements into a structure from the Materials Project or the Crystallography Open Database and relaxing it with the learned potential PET-OMat"}, "values": {"is_altermagnet": false, "largest_spin_moment_within_a_sphere_μB": 0.57}, "ground_state": {"method": "r²SCAN+rVV10", "program": "dft", "energy_above_hull_meV_per_atom": 139, "magnetic_order": "antiferromagnetic"}, "notes_on_the_results": {"notes": ["In the calculated order, spins are opposed in all of the Co2–Co2 pairs at 3.54 Å and in none at 4.96 Å. An element's sites are numbered as they come in the structure. The real crystal's pattern can be another.", "It isn't an altermagnet, since a translation takes one spin's atoms to the other's, which makes the two spins' bands the same at every k-point. None of the orders that were searched is one."]}}